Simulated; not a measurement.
{"formula": "Ti7Ga2", "space_group": "P-3m1", "property": "phonon-limited electrical resistivity", "method": {"name": "An attempt at harmonic phonons and their coupling to each spin's electrons by linear response in PBEsol, without spin–orbit coupling", "program": "dft", "known_error": "It leaves out magnons and disorder of the spins, and in our tests it gave 0.24 to 0.79 times the measured resistivities of seven magnets that are ordered at 300 K, and Fe's current a polarisation of 21%, against 77% measured in a film (arXiv:2412.20531)."}, "notes": ["It's in PBEsol since we don't run r²SCAN's linear response on magnets."], "caution": "The crystal's structure or ground state is in some doubt; see the notes after the results.", "structure": {"cell": {"a": 4.51, "c": 8.432}, "sites": [["Ti", "1a", 0, 0, 0], ["Ti", "2c", 0, 0, 0.3336], ["Ti", "2d", "1/3", "2/3", 0.182], ["Ti", "2d", "1/3", "2/3", 0.5273], ["Ga", "2d", "1/3", "2/3", 0.8519]], "relaxed_in": "r²SCAN", "starting_structure": "a calculated one from the Alexandria database"}, "values": {"resistivity_300K_microohm_cm": null}, "ground_state": {"method": "r²SCAN", "program": "dft", "energy_above_hull_meV_per_atom": 46, "magnetic_order": "ferrimagnetic", "kind_of_order_is_decided_in_this_method": false}, "notes_on_the_results": {"notes": ["No value is given. PBEsol loses its moments, so the response would be of another state than the ground state's. Either state may be the real one.", "The remaining notes are on the crystal's structure and ground state.", "The magnetic order is undecided, since the lowest states are too close to rank with confidence. DFT often gives a metal weak moments that the real one lacks, so this one's may not be real."]}, "run_times": {"this_property": ["PBEsol single point, 3 runs (9 atoms): from 11 s (75 k-points, spin-polarised) to 44 s (726 k-points, spin-polarised) on 4 vCPUs (Intel Xeon), summing to 77 s.", "PBEsol relaxation (9 atoms, 320 k-points, 7 steps): 21 s on 4 vCPUs (Intel Xeon).", "Together these used 6.5 vCPU-minutes."]}}